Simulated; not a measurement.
{"formula": "GeP", "space_group": "P-3m1", "property": "optical response and colour of a metal", "method": {"name": "r²SCAN+rVV10", "program": "dft", "known_error": "In our tests on 21 metals, its reflectance near 633 nm missed the measured one by 4 percentage points in the median, but by 19 to 28 in copper, TiN and AuAl₂, and in an earlier test by 38 in VN."}, "notes": ["The spectrum is that of independent particles, without local fields or spin–orbit coupling. The free electrons' damping isn't calculated, but taken as 0.1 eV. The transitions between bands are smeared by 0.1 eV, and their lifetimes, which would smooth peaks and dips, are left out.", "A reflectance is a flat surface's at normal incidence, and the colour is that of its mirror reflection in daylight. They and ε are means over polarisations. The film is free-standing and has that mean ε, and the sunlight is AM1.5G. The sphere is far smaller than the wavelength, and a value for a range is a mean over photon energy. The dip is the lowest clear local minimum from 390 to 750 nm, and its place is only rough.", "Local fields would change ε most for light polarised perpendicular to its layers.", "The lowest plasmon is taken as the first energy at which ε₁ rises through zero with an ε₂ under 2, or under 5 if that zero is sharp. The strongest peak of energy loss can lie far higher. Over 8 eV ε₁ often grazes zero, so the plasmon can be many eV wide, and another zero could have counted. Its energy hasn't been tested against measurement."], "caution": "The crystal's structure or ground state is in some doubt; see the notes after the results.", "structure": {"cell": {"a": 3.762, "c": 6.39}, "sites": [["Ge", "2d", "1/3", "2/3", 0.1558], ["P", "2c", 0, 0, 0.3291]], "relaxed_in": "r²SCAN+rVV10", "starting_structure": "a calculated one from the Alexandria database"}, "values": {"unscreened_plasma_energy_of_free_electrons_eV": 2.91, "polarisation_of_plasmon_and_onset": "none, as they are those of the mean ε", "lowest_plasmon_eV": 18.23, "interband_onset_eV": 0.65, "reflectance_percent": {"450 nm": 53, "550 nm": 52, "633 nm": 55, "650 nm": 56}, "permittivity_at_633_nm": {"ε1": 12, "ε2": 28}, "dip_in_reflectance": {"wavelength_nm": 510, "reflectance_percent": 51}, "interband_ε2": {"0.5 eV": 0.02, "0.75 eV": 4.8, "1 eV": 13, "1.25 eV": 17, "1.5 eV": 24, "2 eV": 27, "3 eV": 23, "5 eV": 14}, "colour_CIELAB": {"L*": 77, "a*": 2, "b*": 0, "C*": 2}, "sunlight_absorbed_by_an_opaque_piece_percent": 48, "daylight_through_a_10_nm_film_percent": 17, "width_of_hyperbolic_range_eV": 0.0, "absorption_of_a_small_sphere_in_water_um2_per_um3": {"400 to 700 nm": 8.7, "700 to 1350 nm": 2.3}, "mean_interband_ε2_from_800_to_2500_nm": 12}, "ground_state": {"method": "r²SCAN+rVV10", "program": "dft", "energy_above_hull_meV_per_atom": 78, "magnetic_order": "none"}, "notes_on_the_results": {"notes": ["The free electrons' plasma energy is 2.91 eV (2.9 across c and 3.0 along c). The mean ε₁ first rises through zero at 0.51 eV, but with an ε₂ of 6.1 that is too damped to count as a plasmon. The lowest zero that is sharp, or has little loss, is the plasmon at 18.23 eV.", "Up to 8 eV, the mean ε₂ of the transitions between bands has a local peak of 31 at 1.8 eV. It first reaches 1 at 0.65 eV. A clear window, in which it stays under 1 just above the plasmon, is looked for only where the plasmon lies under 5 eV.", "At 633 nm, depending on the polarisation, it reflects 54% across c and 57% along c, a contrast of 2 points by the unrounded values.", "The absorption of a small sphere of it in water has no strong, clear peak between 0.5 and 5 eV, but rises to 35 μm² per μm³ by 5 eV. The sphere's plasmon needs ε₁ near −3.5 and a small ε₂.", "From 3.29 eV to 3.85 eV, ε₁ is negative for one polarisation and positive for another, and that is the widest of several such stretches. But to count as hyperbolic it has to be larger in size than ε₂ in both, and no such range is 0.05 eV wide. Within that stretch it comes nearest at 3.62 eV, where ε is −2.1 + 17i across c and 2.6 + 20i along c.", "The remaining notes are on the crystal's structure and ground state.", "The crystal lies 78 meV per atom above another structure of this formula, a measured one (COD 1562070) in space group C2/m."]}, "run_times": {"this_property": ["r²SCAN+rVV10 single point with independent-particle optics (4 atoms, 972 k-points, 44 bands, k·p interpolation between the k-points): 27 s on 4 vCPUs (Intel Xeon)."]}}